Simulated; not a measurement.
{"formula": "Rb3LiPu2O9", "space_group": "P-3m1", "property": "magnetic ground state among collinear orders", "method": {"name": "r²SCAN", "program": "dft", "known_error": "On compounds of Ce, Yb and the actinides in our tests, it told rightly whether a magnet has a net moment or is an antiferromagnet in 29 of 41, and gave moments to 30 of 43 that have no magnetic order."}, "notes": ["The moments are spins alone, and a site's is that within a sphere whose radius is about 0.4 of its atom's shortest bond.", "A label such as O2 counts that element's sites, in the structure's order.", "The values with spin–orbit coupling rest on a further run, with no atom moved and the spins started along c. All the others leave it out. A small change in an actinide's spin doesn't show that the coupling matters little.", "A partly filled 5f shell has several states in r²SCAN, and a calculation can end in one that is up to 0.1 eV per atom above the lowest, with another gap and another ranking of the magnetic orders.", "The moments on plutonium are the spins alone, without the orbital moment, which opposes the spin and is usually as large or larger. The real moments on plutonium, and their order, may be quite different, or they may vanish.", "The fillings of the 5f orbitals in these states weren't compared, so some of the difference between them may not be a coupling of the spins.", "r²SCAN puts the filled 5f levels of plutonium too high and the empty ones too low, so the real gap may be much wider than r²SCAN's, as it was by 1.5 to 2 eV in our tests of three dioxides.", "With spin–orbit coupling a gap in r²SCAN is usually too narrow, so it needn't be nearer the real one than the gap without."], "caution": "Some of these results are doubtful; see the notes after them.", "values": {"magnetic_order": "antiferromagnetic", "kind_of_order_is_decided_in_this_method": true, "net_moment_μB_per_formula_unit": 0.0, "site_moments_μB": {"Pu": [1.21, -1.21], "O2": [0.09, -0.09]}, "with_spin_orbit": {"sizes_of_spin_moments_μB": {"Pu": 1.11}}, "without_it_on_the_same_k_points": {"sizes_of_spin_moments_μB": {"Pu": 1.21}}, "list_of_orders": [{"order": "the ground state's order (spins opposed in all of the Pu–Pu pairs at 4.24 Å and all at 6.06 Å)", "energy_meV_per_magnetic_atom": -29}, {"order": "spins opposed in all of the Pu–Pu pairs at 4.24 Å and none at 6.06 Å", "energy_meV_per_magnetic_atom": -29}, {"order": "spins opposed in 2/3 of the Pu–Pu pairs at 4.24 Å and 2/3 at 6.06 Å", "energy_meV_per_magnetic_atom": -19.6}, {"order": "spins opposed in 2/3 of the Pu–Pu pairs at 4.24 Å and 1/3 at 6.06 Å", "energy_meV_per_magnetic_atom": -19.6}, {"order": "parallel spins", "energy_meV_per_magnetic_atom": 0}]}, "structure": {"cell": {"a": 6.006, "c": 7.405}, "sites": [["Rb", "1a", 0, 0, 0], ["Rb", "2d", "1/3", "2/3", 0.3471], ["Li", "1b", 0, 0, 0.5], ["Pu", "2d", "1/3", "2/3", 0.8356], ["O", "3e", 0.5, 0, 0], ["O", "6i", 0.1817, 0.8183, 0.6881]], "relaxed_in": "r²SCAN", "starting_structure": "a calculated one from the Alexandria database"}, "ground_state": {"method": "r²SCAN", "program": "dft", "energy_above_hull_meV_per_atom": 58}, "notes_on_the_results": {"notes": ["By their coarse meshes of k-points, the list's energies can be several meV off.", "Spins are opposed in all of the Pu–Pu pairs at 4.24 Å and in none at 6.01 Å. The spins form alternating (001) layers, 2.4 to 5.0 Å apart. The pairs that O bridges at over 140° are Pu–O–Pu at 4.24 Å (180°), all opposed.", "This is the lowest state found from nine collinear starts. The list's distances and energies, per Pu, are from rougher runs with fewer k-points, on the structure relaxed from parallel spins. With the full k-points, and relaxed only where that promised a gain, this state lies 29 meV per Pu below parallel spins. Relaxing this order promised next to no gain, so its structure is the one to which the parallel start relaxed. The list leaves out further states, from −10.1 up."]}}